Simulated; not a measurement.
{"formula": "AlSb", "space_group": "P6_3mc", "property": "point defect", "of": {"defect": "Be on Al's site"}, "method": {"name": "r²SCAN+rVV10 supercell at one k-point, searched from several starting structures in PBEsol, corrected for its size, and set against HSE06's band edges", "program": "VASP 6.6.1, with our DFT code for the band edges and the permittivity, and pydefect 0.10.1 for the correction", "known_error": "Twenty-four acceptors' levels were 0.26 eV from measured ones on average, and mostly too deep; formation energies were 0.5 eV off for Schottky and Frenkel pairs, nearly all in halides, and a like calculation of neutral oxygen vacancies was 0.8 eV off."}, "notes": ["Charges from +1 to −1 were calculated, in a supercell of 48 atoms whose images lie 11.2 Å apart. There, at one mean-value k-point, away from Γ, VASP relaxed eight defect structures with PBEsol, and then, with r²SCAN+rVV10, the best at each charge that the defect held. A relaxation stops, often at its first step in the second functional, once it is predicted to gain under 4 meV more in the first or 8 meV in the second, and that gain is counted. One that runs out of steps may have up to 50 meV left. The size correction (after Kumagai and Oba) uses a static permittivity of 11.1 to 11.7 by axis.", "Only the nearest neighbours are listed, so longer bonds may be left out.", "The remaining notes are on the crystal's structure and ground state.", "The gap in r²SCAN+rVV10 is typically 20 to 30% too narrow, by our tests.", "With spin–orbit coupling a gap in r²SCAN+rVV10 is usually too narrow, so it needn't be nearer the real one than the gap without."], "values": {"host_band_gap_eV": 1.64, "stable_charges": [0, -1], "transition_levels": [{"charges": "0/-1", "above_valence_band_eV": 0.05, "below_conduction_band_eV": 1.59, "kind": "shallow acceptor"}], "formation_energy_with_fermi_level_at_valence_band_top_eV": {"0": 0.73, "-1": 0.79}, "formation_energy_with_fermi_level_in_mid_gap_eV": -0.03, "growth_for_these_energies": {"favours_the_defect": "most", "chemical_potentials_from_elements_at_0_K_eV": {"Be": 0.0, "Al": -0.46}, "in_equilibrium_with": ["elemental Be", "elemental Sb"]}}, "structure": {"cell": {"a": 4.339, "c": 7.156}, "sites": [["Al", "2b", "1/3", "2/3", 0], ["Sb", "2b", "1/3", "2/3", 0.3736]], "relaxed_in": "r²SCAN+rVV10", "starting_structure": "a calculated one from the Materials Project"}, "ground_state": {"method": "r²SCAN+rVV10", "program": "our DFT code", "energy_above_hull_meV_per_atom": 7, "magnetic_order": "none"}, "notes_on_the_results": {"notes": ["Aligned by the mean electrostatic potential, HSE06's valence-band top lies 0.20 eV below r²SCAN+rVV10's, and its conduction-band bottom 0.05 eV above r²SCAN+rVV10's, whose gap is 1.39 eV with the supercell's settings. These values leave out spin–orbit coupling, which narrows the ground state's gap by 0.22 eV. Unless it is said below, a deep level stays put while those edges move, so its depth changes by that edge's shift.", "The level (0/−1) is shallow: no deeper state of its hole was found by a search that began in PBEsol, and a hydrogen-like model with a calculated band mass of 0.5 free-electron masses binds it by roughly 0.054 eV.", "At a charge of −1, it has 4 Sb at 2.47 Å, where Al had 4 Sb at 2.67 Å.", "With the Fermi level less than 0.85 eV below the conduction-band bottom its energy is below zero, so it would form until it had pushed the Fermi level back.", "The remaining notes are on the crystal's structure and ground state.", "The crystal lies 7 meV per atom above another structure of this formula, a measured one (COD 9008832) in space group F-43m."]}, "run_times": {"this_property": ["Our DFT code, r²SCAN single point, 2 runs (4 atoms): 5 s (108 k-points) and 6 s (486 k-points) on 4 vCPUs (AMD EPYC).", "Our DFT code, r²SCAN single point with band energies, 3 runs (4 atoms): from 5 s (108 k-points, bands at 23 k-points) to 9 s (196 k-points, bands at 4 k-points) on 4 vCPUs, summing to 22 s.", "Our DFT code, HSE06 single point with band energies (4 atoms, 144 k-points, bands at 1 k-point): 10 s on 16 vCPUs (AMD EPYC).", "Our DFT code, r²SCAN DFPT Γ-point phonons, permittivity and Born charges with their ground state (4 atoms, 245 k-points, 600-point k-mesh for the density and further k-points of its own for the field's response): 1.9 min on 4 vCPUs (Intel Xeon).", "pydefect, finite-size charge corrections, 7 runs: 2 to 3 s each on 4 vCPUs (AMD EPYC), summing to 17 s.", "Its runs, timed or not, include those on the perfect crystal, and any on an element, but not those behind its hull of competing phases."]}}